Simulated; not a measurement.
{"formula": "Eu2GeB2O8", "space_group": "Pbcn", "property": "effective masses", "method": {"name": "r²SCAN without spin–orbit coupling or phonons, as the bare bands' conductivity masses, averaged over each edge's carriers at 300 K", "program": "The DFT code and BoltzTraP2 26.3.1"}, "notes": ["A carrier's mass is the harmonic mean over directions.", "The distance to the next band is the least at one k-point, among the states within 0.1 eV of the edge.", "A density-of-states mass is that of one band with both spins which would hold as many carriers.", "Spin–orbit coupling on its heavy atoms can change the masses markedly.", "The moments are held in their order, which a real crystal may have lost at 300 K. Another order, even of nearly the same energy, can halve or double a heavy mass.", "The remaining notes are on the crystal's structure and ground state.", "r²SCAN puts Eu's filled 4f levels too high, which narrows the gap of a compound of divalent Eu or closes it, and its volume can be 5% too small. It also binds trivalent Eu too weakly, by about 0.6 eV for each Eu atom beyond its usual error, in our test against measurement.", "Beside the open 4f shell of trivalent Ce, Eu or Yb, the gap in r²SCAN usually opens at the 4f levels, and was 4 to 8 times too narrow in our tests on five oxides.", "r²SCAN can choose the wrong magnetic order, or give one to a crystal that really has none."], "caution": "Some of these results are doubtful; see the notes after them.", "structure": {"cell": {"a": 13.538, "b": 4.449, "c": 9.417}, "sites": [["Eu", "8d", 0.1405, 0.036, 0.0273], ["Ge", "4c", 0, 0.5769, 0.25], ["B", "8d", 0.2007, 0.4681, 0.2954], ["O", "8d", 0.0049, 0.2036, 0.9012], ["O", "8d", 0.1064, 0.3457, 0.2339], ["O", "8d", 0.1938, 0.4624, 0.4481], ["O", "8d", 0.2172, 0.2221, 0.74]], "relaxed_in": "r²SCAN", "starting_structure": "a measured one from the Crystallography Open Database"}, "values": {"electron_mass_mₑ": 16, "electron_masses_by_direction_mₑ": {"along b": 12, "along c": 16, "along a": 26}, "electron_density_of_states_mass_mₑ": 6.4, "effective_density_of_conduction_states_at_300_K_per_cm3": 4e+20, "conduction_bottom_at": "Γ", "distance_to_the_next_conduction_band_of_its_spin_eV": 0.0, "distance_to_the_conduction_bottom_of_the_other_spin_eV": 3.86, "hole_mass_mₑ": 4.0, "hole_masses_by_direction_mₑ": {"along a": 2.7, "along b": 5.1, "along c": 5.4}, "hole_density_of_states_mass_mₑ": 2.2, "effective_density_of_valence_states_at_300_K_per_cm3": 8.3e+19, "valence_top_at": "Γ", "distance_to_the_next_valence_band_of_its_spin_eV": 0.0, "distance_to_the_valence_top_of_the_other_spin_eV": 0.6}, "ground_state": {"method": "r²SCAN", "program": "dft", "energy_above_hull_meV_per_atom": 9, "magnetic_order": "ferromagnetic"}, "notes_on_the_results": {"notes": ["The gap of these bands, 0.30 eV, is well under HSE06's, 3.14, so their edges may be other states than the real ones, or have other shapes.", "A check of the slopes at some points suggests that the interpolation makes the holes about 9% too heavy.", "The remaining notes are on the crystal's structure and ground state.", "Its Eu has a moment of about 6 μB, which marks it as trivalent, or nearly so. The real trivalent ion has no moment in its ground state, since its orbital moment, which is left out here, cancels its spin. r²SCAN also puts its one empty majority-spin 4f level at or just above the Fermi level, which closes any real gap or makes it far too narrow."], "on_the_method": {"known_error": "We have no test on magnets or on bands as narrow as its electrons' and holes', whose masses depend strongly on the functional, and whose real carriers often hop as small polarons."}}, "run_times": {"this_property": ["r²SCAN single point with band energies, 7 runs (52 atoms, 72 k-points, spin-polarised): from 68 s (bands at 42 k-points) to 4.9 min (bands at 160 k-points) on 16 vCPUs (AMD EPYC), summing to 19 min.", "BoltzTraP2, band interpolation and Boltzmann transport (52 atoms, 22 bands, 114 irreducible k-points): 7 s on 4 vCPUs (AMD EPYC).", "Together these used 5.0 vCPU-hours."]}}